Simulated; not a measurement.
{"subject": "Diffusion of one Al adatom on 4H-SiC(0001), with one H on each top Si atom", "series": ["Adatoms on 4H-SiC(0001), with one H on each top Si atom, in which the adatom changes"], "substrate": "The cell has C₄₈H₂₄Si₄₈ and one adatom, in 10.65 × 10.65 Å at 120°, and is 26.3 Å high. The slab was cut from the bulk crystal, with 4 bilayers and an H-capped back. The lowest bilayer and its H are held. Its lattice constants are r²SCAN+rVV10's. It ends on a hexagonally stacked bilayer, which is one of this polytype's two sorts of terrace. The clean slab was relaxed in each semilocal method, also from one random shake, which found nothing lower by over 0.02 eV.", "method": {"r²SCAN+rVV10": "Plane-wave PAW in the DFT code, with a cutoff of 510 eV (the middle of a smooth one), 2 × 2 k-points centred on Γ, Gaussian smearing of 0.01 eV extrapolated to zero, and a dipole correction. Spin is collinear, with a free moment. Each site and saddle is converged to 0.03 eV/Å on DFT's own forces, and each saddle's DFT curvature along its path is negative or nearly zero, unless a doubt says otherwise. Forces had an SCF tolerance of 1e-6 eV an atom, which is looser than the default. Each energy had the default, and the program's search for lower electronic states.", "rev-vdW-DF2": "Converged in the same way in the same cell, with a cutoff of 510 eV. Its points began at r²SCAN+rVV10's, and it had no search of its own for other sites or paths.", "PBEsol": "Converged in the same way in the same cell, with a cutoff of 510 eV. r²SCAN+rVV10's points didn't give its barriers, so it had a search of its own, from those paths.", "HSE06+D3(BJ)": "Single points on r²SCAN+rVV10's structures, at 510 eV, with the search for lower electronic states. D3 has its published weights, under which its coefficients can jump along a path, so the barriers are HSE06's without it. Only each route's highest saddle was repeated.", "search": "The learned potential PET-MAD-S v1.6.0 and then PET-OMat-S v1.0.0, corrected to this case's 83 r²SCAN+rVV10 points, proposed the structures. From 6 unlike places it found 1 site and traced 2 paths between sites. Exchange with the surface's atoms isn't covered. Every energy here is DFT's, but which sites a saddle joins, and the stability of each point in other directions, rest on that corrected potential. Two uncorrected potentials also relaxed starts on and between the surface's caps. DFT tried 4 proposals of theirs, which gave no site under the lowest until then. Routes that stop at a minimum beneath the surface weren't sought.", "left_out": "The energies have no zero-point or thermal part, and no spin–orbit coupling. The cell is neutral, and the surface has no defects but those named."}, "known_errors": ["Against 87 measured barriers on flat faces, mostly of metals, r²SCAN+rVV10's median error is 26% (0.08 eV), more often too high than too low, which misses our mark of 20%. Between cases that share an adatom or a substrate and differ by over 0.1 eV, it has the right order in 169 of 186 pairs, with a mean error of 47% of the mean difference. The measurements have errors too, and those of different laboratories sometimes differ severalfold. Only 9 of them aren't on metals (Ge(001), Si(001), TiO2(110), graphene), and there the median error is 31% (0.09 eV), or 26% in PBEsol.", "Against 26 measured adsorption energies of metal atoms, nearly all on metals, r²SCAN+rVV10's median error is 26% (0.53 eV; always guessing the measured median gives 15%), and it binds too strongly in 21. That misses our mark of 10%.", "A harder search from other starts, begun on another potential, was made for 19 random cases of this sort (4 slower ones, on the less symmetric faces above all, had not ended, and may do worse). It changed 1 of 18 barriers by over 0.03 eV (+0.12 eV), and 3 more had a value in only one of the searches. Rearranged structures are only met by chance, and it met one over 0.1 eV below the usual search's lowest in 4 of those cases. In one its lowest site was 0.1 eV (3%) lower.", "Thicker or wider slabs of this sort weren't tried with an adatom."], "meanings": "An adsorption energy is from the clean slab and the free atom, and is negative where the atom binds. A barrier for hopping is the highest saddle on the lowest route that was found from the adatom's lowest site to a copy of it, less that site's energy. A structure counts as rearranged, and not as a site, if an atom of the slab has left its place, or if the adatom lies over 2 Å below where it would touch the slab from above (by covalent radii). Hydrogen isn't counted in that height, and at a site the hydrogens may have turned, and one may have left its atom, by up to 4.2 Å.", "doubts": ["Some of these results are doubtful; see the notes after them."], "energies_eV": {"barrier for hopping, in the easiest direction": {"r²SCAN+rVV10": 0.023, "rev-vdW-DF2": 0.032, "PBEsol": 0.067, "HSE06": 0.009}, "adsorption energy at the search's lowest site, which is only metastable": {"r²SCAN+rVV10": -0.305, "rev-vdW-DF2": -0.402, "PBEsol": -0.619, "HSE06+D3(BJ)": -0.561}, "adsorption energy in a structure with a surface bond to H opened": {"r²SCAN+rVV10": -1.015, "rev-vdW-DF2": -0.868, "PBEsol": -1.001}}, "agreement_between_methods": ["The barrier for hopping spans 0.058 eV among these 4 methods, or 177% of their mean size.", "The adsorption energy spans 0.314 eV among these 4 methods, or 67% of their mean size.", "The adsorption energy in a structure with a surface bond to H opened spans 0.147 eV among these 3 methods, or 15% of their mean size.", "They agree on the sign of each energy that more than one of them gives."], "rates_per_second": {"about": "At 25, 100, 250 and 400 °C, for crossing one copy of that saddle from the site that its barrier counts from, by transition-state theory with no tunnelling or recrossing. The prefactors haven't been checked against measurements, and an error of 0.1 eV in a barrier changes a rate 49-fold at 25 °C and 5.6-fold at 400 °C.", "hopping, in the easiest direction": {"prefactor": "6.2e12, 7.8e12, 1.1e13, 1.4e13 (assumed to be kT/h, so these rates may be tenfold off or more)", "note": "The barrier is under 3 kT from 25 °C in r²SCAN+rVV10, rev-vdW-DF2, PBEsol and HSE06. The motion is then no longer by separate hops, and the rate is only a scale.", "r²SCAN+rVV10": "2.5e12, 3.8e12, 6.5e12, 9.4e12", "rev-vdW-DF2": "1.8e12, 2.9e12, 5.4e12, 8.1e12", "PBEsol": "4.6e11, 9.7e11, 2.5e12, 4.4e12", "HSE06": "4.4e12, 5.9e12, 8.9e12, 1.2e13", "fastest_over_slowest": "9.6, 6.1, 3.6, 2.7"}}, "routes_in_r²SCAN+rVV10": {"barrier for hopping, in the easiest direction": "Routes of this height span the whole plane. On the corrected potential one of them has 2 moves, of 1.5 and 1.6 Å, and advances by (-2.7, -1.5) Å."}, "sites_and_saddles_in_r²SCAN+rVV10": {"lowest site": {"nearest_neighbours_A": "1 H at 2.31, 1 H at 2.32, 1 H at 3.20, 1 H at 3.21, 2 Si at 3.63, 1 C at 3.99", "height_over_the_clean_slab's_outermost_atom_A": 1.77, "most_displaced_atom_of_the_slab": "H, by 0.05 Å", "adatom's_Bader_charge_e": 0.24, "adatom's_Hirshfeld_moment_muB": 0.63, "cell's_moment_muB": 1.0, "highest_filled_and_lowest_empty_level_at_the_sampled_k_points_from_the_vacuum_eV": {"HSE06+D3(BJ)": [-3.4, -3.28]}, "atoms_around_the_adatom_A": "Al 0.00 0.00 0.00; H 1.29 -0.73 -1.77; H -1.29 0.76 -1.77; H -1.34 -2.30 -1.77; H 1.33 2.32 -1.78; Si 1.32 -0.76 -3.29; Si -1.33 0.77 -3.29; C 0.44 0.79 -3.89"}, "saddle of the hop": {"energy_over_the_lowest_site_eV": 0.023, "nearest_neighbours_A": "1 H at 2.17, 1 H at 3.10, 1 H at 3.12, 1 Si at 3.63", "height_over_the_clean_slab's_outermost_atom_A": 2.01, "most_displaced_atom_of_the_slab": "Si, by 0.04 Å", "adatom's_Bader_charge_e": 0.18, "adatom's_Hirshfeld_moment_muB": 0.71, "cell's_moment_muB": 1.0, "highest_filled_and_lowest_empty_level_at_the_sampled_k_points_from_the_vacuum_eV": {"HSE06+D3(BJ)": [-3.45, -3.3]}, "adatom's_rough_share_of_the_motion_along_the_path": 0.98, "atoms_around_the_adatom_A": "Al 0.00 0.00 0.00; H -0.41 0.69 -2.02; H 2.22 -0.83 -2.01; H -0.41 -2.35 -2.01; Si -0.41 0.70 -3.54; H 2.25 2.23 -2.01; H -3.07 -0.84 -2.01"}, "structure with a surface bond to H opened": {"found": "Apart from the search, by a relaxation that began with the atom inside such a bond. Here one Si–H bond has gone from 1.49 to 3.59 Å, with that H 1.60 Å from the adatom. Any other method relaxed this structure.", "nearest_neighbours_A": "1 H at 1.60, 1 Si at 2.51", "height_over_the_clean_slab's_outermost_atom_A": 1.08, "most_displaced_atom_of_the_slab": "H, by 2.31 Å, with its neighbours 1 Al at 1.60 Å", "adatom's_Hirshfeld_moment_muB": 0.69, "atoms_around_the_adatom_A": "Al 0.00 0.00 0.00; H 0.71 1.14 0.86; Si 0.05 0.08 -2.51; H -2.61 -1.45 -1.08; H 0.05 -2.99 -1.08; H -2.58 1.60 -1.08; H 2.69 -1.44 -1.08; H 0.04 3.16 -1.08; H 2.73 1.61 -1.08; C -0.83 -1.45 -3.19; C -0.83 1.62 -3.19; C 1.83 0.08 -3.19; Si -2.61 -1.46 -2.57; Si 0.05 -2.99 -2.57; Si -2.60 1.62 -2.58; Si 2.71 -1.45 -2.58; Si 0.05 3.16 -2.57; Si 2.72 1.62 -2.57"}}, "in_the_other_searches": {"PBEsol": {"lowest site": {"nearest_neighbours_A": "3 H at 2.09, 3 Si at 3.38", "size_of_the_adatom's_moment_muB": 0.0}, "saddle of the easiest hop": {"nearest_neighbours_A": "2 H at 2.10, 1 H at 2.32, 2 Si at 3.42, 1 H at 3.56, 1 Si at 3.58", "size_of_the_adatom's_moment_muB": 0.0}}}, "clean_surface": {"band_edges_on_a_Γ_centred_3x3_mesh_from_the_vacuum_eV": {"r²SCAN+rVV10": [-6.13, -3.29], "HSE06+D3(BJ)": [-6.49, -3.07]}, "the_same_at_the_k_points_of_the_adatom's_runs,_which_can_miss_the_edges": {"r²SCAN+rVV10": [-6.13, -3.29], "HSE06+D3(BJ)": [-6.49, -3.07]}}, "free_atom": {"moment_muB": {"r²SCAN+rVV10": 1.0, "rev-vdW-DF2": 1.0, "PBEsol": 1.0, "HSE06+D3(BJ)": 1.0}}, "notes_on_the_results": {"doubts": ["The search's lowest site opens no bond of the surface's caps. A separate start, with the atom inside one of the surface's bonds to H, ended with one Si–H bond open, 0.71 eV lower in r²SCAN+rVV10. So any barriers are those of a metastable adatom, and the barrier to that reaction wasn't calculated.", "In r²SCAN+rVV10 the lowest site and saddle of the hop have partly filled or nearly touching levels, so the energy and moment there may depend on the cell and the k-mesh, and no polaron was sought."]}, "run_times": ["r²SCAN+rVV10 relaxation of a clean slab (120 atoms): 69 s on 16 vCPUs (AMD EPYC).", "search for sites and paths on the learned potential PET-MAD-S v1.6.0 (121 atoms): 245 s on 16 vCPUs (Intel Xeon).", "r²SCAN+rVV10 single points that steer the search in the DFT code, 9 runs (121 atoms): 10 to 52 s each on one H100.", "search for sites and paths on the learned potential PET-OMat-S v1.0.0, corrected to the DFT points so far, 11 runs (121 atoms): 89 to 323 s each on 16 vCPUs (AMD EPYC, Intel Xeon).", "r²SCAN+rVV10 points that settle a minimum, and its search for lower states, in the DFT code, 8 runs (121 atoms): 28 to 101 s each on one H100.", "r²SCAN+rVV10 points that settle a saddle, and its search for lower states, in the DFT code, 7 runs (121 atoms): 41 to 768 s each on one H100.", "search for sites between the caps, on the learned potential PET-MAD-S v1.6.0 (121 atoms): 80 s on 16 vCPUs (AMD EPYC).", "search for sites between the caps, on the learned potential PET-OMat-S v1.0.0 (121 atoms): 63 s on 16 vCPUs (AMD EPYC).", "r²SCAN+rVV10 single point of a clean slab, with the search for lower states, in the DFT code (120 atoms): 82 s on 16 vCPUs (AMD EPYC).", "r²SCAN+rVV10 states of a free atom in the DFT code (1 atoms): 249 s on 8 vCPUs (AMD EPYC).", "r²SCAN+rVV10 single point of a clean slab, for its band edges, in the DFT code (120 atoms): 12 s on one H200.", "rev-vdW-DF2 relaxation of a clean slab, 2 runs (120 atoms): 32 to 186 s each on 16 vCPUs (Intel Xeon, Intel Xeon 6975P-C).", "rev-vdW-DF2 points that settle a minimum, and its search for lower states, in the DFT code, 3 runs (121 atoms): 29 to 35 s each on one H100.", "PBEsol relaxation of a clean slab, 2 runs (120 atoms): 14 to 62 s each on 16 vCPUs (AMD EPYC, Intel Xeon 6975P-C).", "PBEsol points that settle a minimum, and its search for lower states, in the DFT code, 3 runs (121 atoms): 31 to 69 s each on one H100.", "r²SCAN+rVV10 single points for the adatom's vibrations in the DFT code, 2 runs (121 atoms): 24 to 35 s each on one H100.", "rev-vdW-DF2 single point of a clean slab, with the search for lower states, in the DFT code (120 atoms): 129 s on 16 vCPUs (Intel Xeon).", "rev-vdW-DF2 states of a free atom in the DFT code (1 atoms): 164 s on 8 vCPUs (AMD EPYC).", "rev-vdW-DF2 points that settle a saddle, and its search for lower states, in the DFT code, 2 runs (121 atoms): 51 to 109 s each on one H100.", "PBEsol single point of a clean slab, with the search for lower states, in the DFT code (120 atoms): 102 s on 16 vCPUs (Intel Xeon).", "PBEsol states of a free atom in the DFT code (1 atoms): 78 s on 8 vCPUs (AMD EPYC).", "PBEsol points that settle a saddle, and its search for lower states, in the DFT code, 3 runs (121 atoms): 36 to 128 s each on one H100.", "PBEsol single points that steer the search in the DFT code, 2 runs (121 atoms): 9 to 15 s each on one H100.", "HSE06+D3(BJ) single point of a clean slab, with the search for lower states, in the DFT code (120 atoms): 382 s on 32 vCPUs (AMD EPYC).", "HSE06+D3(BJ) states of a free atom in the DFT code (1 atoms): 80 s on 8 vCPUs (AMD EPYC).", "HSE06+D3(BJ) single point of a clean slab, for its band edges, in the DFT code (120 atoms): 96 s on 32 vCPUs (AMD EPYC 9755).", "HSE06+D3(BJ) single points, with the search for lower states, in the DFT code (121 atoms): 65 s on one H100."]}